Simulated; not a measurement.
{"material": "monolayer GaSe on Co(0001)", "family": "contacts to monolayer semiconductors", "design": {"channel": "GaSe", "contact": "Co", "face": null}, "system": "monolayer GaSe on Co(0001)", "channel": "GaSe", "contact": "Co", "contact_structure": "hcp", "contact_face": "(0001)", "method": "One unstrained sheet on a slab of the contact, relaxed in r²SCAN+rVV10 by our DFT code, with 0.1 eV of Gaussian smearing, from a structure that the learned potential PET-MAD had chosen and relaxed. The free sheet's HSE06 band edges, with spin–orbit shifts from r²SCAN in VASP, are placed by the electrostatic potential at the sheet's innermost atoms. The values are the cells' weighted mean.", "check_against_measurements": {"summary": "Against published spectra of 18 monolayers on clean conductors (such as those of Bruix et al.), hole barriers were 0.20 eV off (root mean square, and 0.64 at worst), and the change from one channel to another 0.13 eV off, while three monolayer transistors' electron barriers (Xing et al. and Liu et al.) were 0.16 to 0.63 eV under the calculated ones. The change from one contact to another is much less sure: in those spectra it was 0.23 eV off, no better than predicting no change (0.20), and in devices, mostly of thicker flakes that were calculated as one sheet, it was 0.34 eV off against 0.42, a gain that rests on one laboratory's series, with only 5 of 14 large calculated changes measured at half their size or more. One more measured contact gave no result, as its relaxation didn't settle. A later comparison, with one spectrum each of MoSSe, WSSe, PtTe₂, phosphorene, arsenene and PbI₂ (such as that of Sakano et al.), was worse: their hole barriers were 0.38 eV off (0.73 for phosphorene), and a change of channel 0.41 eV, against 0.73 for predicting none. Beyond those, only the dichalcogenides of Mo and W, PtSe₂, InSe and GaSe were compared. The other properties, the metallic compounds and most of the other contacts weren't.", "properties": {"electron barrier": {"bar": "missed, with an error of 0.23 eV in a change of contact in spectra, against 0.20 for predicting no change, though it met the bar in devices and, over all the spectra, for a change of channel", "least_change_taken_as_resolved": "0.45 eV"}, "hole barrier": {"bar": "missed, with an error of 0.23 eV in a change of contact in spectra, against 0.20 for predicting no change, though it met the bar in devices and, over all the spectra, for a change of channel", "least_change_taken_as_resolved": "0.45 eV"}}, "failed": {"a barrier's change between two contacts, against spectra": "an error in a change of 0.23 eV, against a bar of 0.40 and 0.20 for predicting no change, though it beat that against devices"}}, "limits": "This is an ideal, clean and static contact to an undoped sheet, unlike a metal that is evaporated straight onto one. The free sheet's edges are moved rigidly, which leaves out the contact's screening of the gap and the mixing of their states. Barriers read from transistors can be far lower. Only pure Fe, Co and Ni have spin, and no charge density wave is looked for, though a contact's free top layer can relax into one. The sheet can shift one thin slab's work function by up to about 0.3 eV.", "caution": "Some of these results are doubtful; see the notes after them.", "definitions": "The electron barrier is the sheet's conduction edge less the Fermi level, and the hole barrier the Fermi level less its valence edge. The spacing is between the two facing planes of atoms. The work of separation parts the two without letting either relax.", "free_sheet": {"structure": "GaSe type", "lattice_A": [3.75, 3.75], "ionisation_energy_eV": 6.312, "electron_affinity_eV": 3.324}, "values": {"electron_barrier_eV": 0.713, "hole_barrier_eV": 2.275, "work_function_of_slab_underside_eV": 5.114, "vacuum_level_change_on_adding_sheet_eV": -1.068, "rigid_work_of_separation_J_per_m2": 0.803, "spacing_between_outer_planes_A": 2.378}, "cells": [{"contact_thickness": "5 planes", "contact_strains": [-0.0035, -0.0035], "area_A2": 36.54, "weight": 0.5, "values": {"electron_barrier_eV": 0.716, "hole_barrier_eV": 2.272, "work_function_of_slab_underside_eV": 5.108, "vacuum_level_change_on_adding_sheet_eV": -1.057, "rigid_work_of_separation_J_per_m2": 0.774, "spacing_between_outer_planes_A": 2.376}, "largest_force_eV_per_A": 0.015, "structure_from_learned_potential": {"cell_A": [[-0.0, 6.496, 0.0], [-5.625, -3.248, 0.0], [0.0, 0.0, 28.783]], "symbols": ["Ga", "Ga", "Se", "Se", "Ga", "Ga", "Se", "Se", "Ga", "Ga", "Se", "Se", "Co", "Co", "Co", "Co", "Co", "Co", "Co", "Co", "Co", "Co", "Co", "Co", "Co", "Co", "Co", "Co", "Co", "Co", "Co", "Co", "Co", "Co", "Co", "Co", "Co", "Co", "Co", "Co", "Co", "Co", "Co", "Co", "Co", "Co", "Co"], "positions_A": [[-8.028, 1.513, 20.559], [-8.034, 1.472, 18.073], [-8.033, 3.723, 21.667], [-8.046, 3.714, 17.03], [-4.326, 1.571, 20.559], [-4.371, 1.576, 18.074], [-4.287, 3.722, 21.764], [-4.29, 3.71, 16.709], [-6.126, 4.831, 20.55], [-6.104, 4.84, 18.065], [-6.16, 6.967, 21.782], [-6.169, 6.962, 16.686], [0.005, 0.011, 14.68], [-0.811, 2.332, 14.676], [-2.412, 0.464, 14.756], [-4.01, -1.402, 14.681], [-1.59, 4.641, 14.678], [-3.224, 2.78, 14.68], [-4.828, 0.914, 14.678], [-1.339, -0.464, 12.788], [-2.143, 1.856, 12.788], [-3.75, 0.0, 12.788], [-5.358, -1.856, 12.788], [-2.947, 4.176, 12.788], [-4.554, 2.32, 12.788], [-0.536, 3.712, 12.788], [0.0, 0.0, 10.839], [-0.804, 2.32, 10.839], [-2.411, 0.464, 10.839], [-4.018, -1.392, 10.839], [-1.607, 4.64, 10.839], [-3.214, 2.784, 10.839], [-4.822, 0.928, 10.839], [-1.339, -0.464, 8.889], [-2.143, 1.856, 8.889], [-3.75, 0.0, 8.889], [-5.358, -1.856, 8.889], [-2.947, 4.176, 8.889], [-4.554, 2.32, 8.889], [-0.536, 3.712, 8.889], [0.0, 0.0, 7.0], [-0.804, 2.32, 7.0], [-2.411, 0.464, 7.0], [-4.018, -1.392, 7.0], [-1.607, 4.64, 7.0], [-3.214, 2.784, 7.0], [-4.822, 0.928, 7.0]]}, "structure_after_dft": {"cell_A": [[-0.0, 6.496, 0.0], [-5.625, -3.248, 0.0], [0.0, 0.0, 28.783]], "symbols": ["Ga", "Ga", "Se", "Se", "Ga", "Ga", "Se", "Se", "Ga", "Ga", "Se", "Se", "Co", "Co", "Co", "Co", "Co", "Co", "Co", "Co", "Co", "Co", "Co", "Co", "Co", "Co", "Co", "Co", "Co", "Co", "Co", "Co", "Co", "Co", "Co", "Co", "Co", "Co", "Co", "Co", "Co", "Co", "Co", "Co", "Co", "Co", "Co"], "positions_A": [[-8.036, 1.534, 20.79], [-8.036, 1.526, 18.349], [-8.043, 3.719, 21.92], [-8.042, 3.718, 17.206], [-4.313, 1.558, 20.79], [-4.32, 1.561, 18.348], [-4.293, 3.718, 21.957], [-4.293, 3.72, 17.079], [-6.154, 4.817, 20.79], [-6.148, 4.822, 18.35], [-6.168, 6.967, 21.975], [-6.168, 6.966, 17.044], [0.009, 0.006, 14.724], [-0.811, 2.332, 14.72], [-2.411, 0.464, 14.803], [-4.017, -1.403, 14.724], [-1.593, 4.64, 14.722], [-3.224, 2.788, 14.722], [-4.828, 0.915, 14.721], [-1.339, -0.464, 12.792], [-2.143, 1.856, 12.792], [-3.75, 0.0, 12.792], [-5.358, -1.856, 12.792], [-2.947, 4.176, 12.792], [-4.554, 2.32, 12.792], [-0.536, 3.712, 12.792], [0.0, 0.0, 10.763], [-0.804, 2.32, 10.763], [-2.411, 0.464, 10.763], [-4.018, -1.392, 10.763], [-1.607, 4.64, 10.763], [-3.214, 2.784, 10.763], [-4.822, 0.928, 10.763], [-1.339, -0.464, 8.733], [-2.143, 1.856, 8.733], [-3.75, 0.0, 8.733], [-5.358, -1.856, 8.733], [-2.947, 4.176, 8.733], [-4.554, 2.32, 8.733], [-0.536, 3.712, 8.733], [0.0, 0.0, 6.791], [-0.804, 2.32, 6.791], [-2.411, 0.464, 6.791], [-4.018, -1.392, 6.791], [-1.607, 4.64, 6.791], [-3.214, 2.784, 6.791], [-4.822, 0.928, 6.791]]}}, {"contact_thickness": "6 planes", "contact_strains": [-0.0035, -0.0035], "area_A2": 36.54, "weight": 0.5, "values": {"electron_barrier_eV": 0.709, "hole_barrier_eV": 2.279, "work_function_of_slab_underside_eV": 5.12, "vacuum_level_change_on_adding_sheet_eV": -1.079, "rigid_work_of_separation_J_per_m2": 0.832, "spacing_between_outer_planes_A": 2.379}, "largest_force_eV_per_A": 0.005, "structure_from_learned_potential": {"cell_A": [[-0.0, 6.496, 0.0], [-5.625, -3.248, 0.0], [0.0, 0.0, 30.731]], "symbols": ["Ga", "Ga", "Se", "Se", "Ga", "Ga", "Se", "Se", "Ga", "Ga", "Se", "Se", "Co", "Co", "Co", "Co", "Co", "Co", "Co", "Co", "Co", "Co", "Co", "Co", "Co", "Co", "Co", "Co", "Co", "Co", "Co", "Co", "Co", "Co", "Co", "Co", "Co", "Co", "Co", "Co", "Co", "Co", "Co", "Co", "Co", "Co", "Co", "Co", "Co", "Co", "Co", "Co", "Co", "Co"], "positions_A": [[-9.142, 2.488, 22.505], [-9.184, 2.503, 20.018], [-9.099, 4.638, 23.712], [-9.108, 4.636, 18.65], [-5.313, 2.5, 22.499], [-5.294, 2.519, 20.012], [-5.35, 4.636, 23.731], [-5.357, 4.638, 18.627], [-7.217, 5.674, 22.499], [-7.223, 5.643, 20.012], [-7.222, 7.884, 23.608], [-7.236, 7.888, 18.972], [-0.007, 0.011, 16.619], [-0.786, 2.32, 16.62], [-2.42, 0.46, 16.623], [-4.024, -1.406, 16.62], [-1.607, 4.639, 16.698], [-3.205, 2.773, 16.624], [-4.815, 0.938, 16.623], [-1.339, -0.464, 14.73], [-2.143, 1.856, 14.73], [-3.75, 0.0, 14.73], [-5.358, -1.856, 14.73], [-2.947, 4.176, 14.73], [-4.554, 2.32, 14.73], [-0.536, 3.712, 14.73], [0.0, 0.0, 12.781], [-0.804, 2.32, 12.781], [-2.411, 0.464, 12.781], [-4.018, -1.392, 12.781], [-1.607, 4.64, 12.781], [-3.214, 2.784, 12.781], [-4.822, 0.928, 12.781], [-1.339, -0.464, 10.839], [-2.143, 1.856, 10.839], [-3.75, 0.0, 10.839], [-5.358, -1.856, 10.839], [-2.947, 4.176, 10.839], [-4.554, 2.32, 10.839], [-0.536, 3.712, 10.839], [0.0, 0.0, 8.89], [-0.804, 2.32, 8.89], [-2.411, 0.464, 8.89], [-4.018, -1.392, 8.89], [-1.607, 4.64, 8.89], [-3.214, 2.784, 8.89], [-4.822, 0.928, 8.89], [-1.339, -0.464, 7.0], [-2.143, 1.856, 7.0], [-3.75, 0.0, 7.0], [-5.358, -1.856, 7.0], [-2.947, 4.176, 7.0], [-4.554, 2.32, 7.0], [-0.536, 3.712, 7.0]]}, "structure_after_dft": {"cell_A": [[-0.0, 6.496, 0.0], [-5.625, -3.248, 0.0], [0.0, 0.0, 30.731]], "symbols": ["Ga", "Ga", "Se", "Se", "Ga", "Ga", "Se", "Se", "Ga", "Ga", "Se", "Se", "Co", "Co", "Co", "Co", "Co", "Co", "Co", "Co", "Co", "Co", "Co", "Co", "Co", "Co", "Co", "Co", "Co", "Co", "Co", "Co", "Co", "Co", "Co", "Co", "Co", "Co", "Co", "Co", "Co", "Co", "Co", "Co", "Co", "Co", "Co", "Co", "Co", "Co", "Co", "Co", "Co", "Co"], "positions_A": [[-9.125, 2.478, 22.784], [-9.133, 2.483, 20.34], [-9.106, 4.64, 23.95], [-9.106, 4.64, 19.065], [-5.343, 2.49, 22.784], [-5.335, 2.494, 20.34], [-5.356, 4.64, 23.969], [-5.356, 4.64, 19.031], [-7.224, 5.704, 22.784], [-7.224, 5.695, 20.34], [-7.231, 7.888, 23.916], [-7.231, 7.888, 19.192], [-0.006, 0.012, 16.705], [-0.791, 2.319, 16.705], [-2.419, 0.468, 16.706], [-4.025, -1.403, 16.705], [-1.607, 4.64, 16.783], [-3.214, 2.775, 16.706], [-4.814, 0.933, 16.706], [-1.339, -0.464, 14.788], [-2.143, 1.856, 14.788], [-3.75, 0.0, 14.788], [-5.358, -1.856, 14.788], [-2.947, 4.176, 14.788], [-4.554, 2.32, 14.788], [-0.536, 3.712, 14.788], [0.0, 0.0, 12.715], [-0.804, 2.32, 12.715], [-2.411, 0.464, 12.715], [-4.018, -1.392, 12.715], [-1.607, 4.64, 12.715], [-3.214, 2.784, 12.715], [-4.822, 0.928, 12.715], [-1.339, -0.464, 10.751], [-2.143, 1.856, 10.751], [-3.75, 0.0, 10.751], [-5.358, -1.856, 10.751], [-2.947, 4.176, 10.751], [-4.554, 2.32, 10.751], [-0.536, 3.712, 10.751], [0.0, 0.0, 8.68], [-0.804, 2.32, 8.68], [-2.411, 0.464, 8.68], [-4.018, -1.392, 8.68], [-1.607, 4.64, 8.68], [-3.214, 2.784, 8.68], [-4.822, 0.928, 8.68], [-1.339, -0.464, 6.752], [-2.143, 1.856, 6.752], [-3.75, 0.0, 6.752], [-5.358, -1.856, 6.752], [-2.947, 4.176, 6.752], [-4.554, 2.32, 6.752], [-0.536, 3.712, 6.752]]}}], "notes_on_the_results": {"notes": ["some of the sheet's atoms lie about a bond's length from the contact's, so mixed states may lie in its gap"]}, "run_times": ["starting structure from the learned potential PET-MAD, 2 runs (47 to 54 atoms): 34 to 37 s each on 16 vCPUs (AMD EPYC).", "r²SCAN+rVV10 relaxation in our DFT code (47 atoms): 1,845 s on 16 vCPUs (AMD EPYC).", "r²SCAN+rVV10 single point in our DFT code, 2 runs (47 to 54 atoms): 640 to 1,074 s each on 60 vCPUs (AMD EPYC, Intel Xeon).", "r²SCAN+rVV10 single points on the whole and its two parts in our DFT code (47 atoms): 1,208 s on 16 vCPUs (AMD EPYC).", "r²SCAN+rVV10 relaxation in our DFT code (54 atoms): 580 s on 60 vCPUs (AMD EPYC).", "r²SCAN+rVV10 single points on the whole and its two parts in our DFT code (54 atoms): 231 s on 60 vCPUs (AMD EPYC)."]}